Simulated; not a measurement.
{"formula": "Gd6IrO12", "space_group": "R-3", "property": "shifts of the vibrations at Γ with pressure", "method": {"name": "harmonic modes at Γ, from force constants by displacements in r²SCAN, in cells with 2% less and more volume, with the shape and atoms relaxed, in the same magnetic order", "program": "The DFT code, with our own scripts for the modes and their slopes", "known_error": "We haven't tested a magnet's slopes against measurement, but in 14 insulators without moments, half of 62 measured slopes, all under 10 cm⁻¹ per GPa, were met within 0.4."}, "notes": ["A Grüneisen parameter is −d ln ν/d ln V, and a slope is that times the frequency over the bulk modulus, both at zero pressure and 0 K.", "In our tests, two codes' Grüneisen parameters differed by up to 0.15 for lines above 170 cm⁻¹, and mostly by up to 0.4 for those from 90 to 150, and none under 90 was compared. For a line near 90 cm⁻¹ that pressure softens fast, they were −5.9 and −4.4.", "Polar modes are taken at their transverse frequencies.", "The values leave out spin–orbit coupling.", "The remaining notes are on the crystal's structure and ground state.", "With spin–orbit coupling a gap in r²SCAN is usually too narrow, so it needn't be nearer the real one than the gap without.", "The magnetic orders were compared without spin–orbit coupling, which is strong on Ir, and can change which is lowest.", "r²SCAN can choose the wrong magnetic order, or give one to a crystal that really has none."], "caution": "The crystal's structure or ground state is in some doubt; see the notes after the results.", "values": {"highest_mode_slope_cm-1_per_GPa": 4.6, "highest_mode_gruneisen_parameter": 0.98, "least_gruneisen_parameter_of_modes_from_50_cm-1": 0.81, "modes": [{"frequency_cm-1": 86, "symmetry": "Eg", "allowed_in": "Raman", "gruneisen_parameter": 1.8, "slope_cm-1_per_GPa": 1.0, "kinetic_energy_and_motion": "Gd 95%"}, {"frequency_cm-1": 97, "symmetry": "Au", "allowed_in": "infrared", "gruneisen_parameter": 1.9, "slope_cm-1_per_GPa": 1.2, "kinetic_energy_and_motion": "Gd 94%"}, {"frequency_cm-1": 109, "symmetry": "Ag", "allowed_in": "Raman", "gruneisen_parameter": 2.1, "slope_cm-1_per_GPa": 1.5, "kinetic_energy_and_motion": "Gd 97%"}, {"frequency_cm-1": 111, "symmetry": "Eu", "allowed_in": "infrared", "gruneisen_parameter": 1.9, "slope_cm-1_per_GPa": 1.4, "kinetic_energy_and_motion": "Gd 80%"}, {"frequency_cm-1": 119, "symmetry": "Eg", "allowed_in": "Raman", "gruneisen_parameter": 2.3, "slope_cm-1_per_GPa": 1.9, "kinetic_energy_and_motion": "Gd 97%"}, {"frequency_cm-1": 127, "symmetry": "Ag", "allowed_in": "Raman", "gruneisen_parameter": 1.0, "slope_cm-1_per_GPa": 0.9, "kinetic_energy_and_motion": "Gd 97%"}, {"frequency_cm-1": 137, "symmetry": "Eu", "allowed_in": "infrared", "gruneisen_parameter": 2.5, "slope_cm-1_per_GPa": 2.3, "kinetic_energy_and_motion": "Gd 38%, Ir 36%, O 25%; shifts IrO₆ groups"}, {"frequency_cm-1": 142, "symmetry": "Au", "allowed_in": "infrared", "gruneisen_parameter": 2.3, "slope_cm-1_per_GPa": 2.2, "kinetic_energy_and_motion": "Ir 61%, Gd 27%; shifts IrO₆ groups"}, {"frequency_cm-1": 164, "symmetry": "Ag", "allowed_in": "Raman", "gruneisen_parameter": 2.1, "slope_cm-1_per_GPa": 2.3, "kinetic_energy_and_motion": "Gd 86%"}, {"frequency_cm-1": 170, "symmetry": "Eu", "allowed_in": "infrared", "gruneisen_parameter": 1.3, "slope_cm-1_per_GPa": 1.5, "kinetic_energy_and_motion": "Gd 95%"}, {"frequency_cm-1": 187, "symmetry": "Au", "allowed_in": "infrared", "gruneisen_parameter": 1.16, "slope_cm-1_per_GPa": 1.4, "kinetic_energy_and_motion": "Gd 95%"}, {"frequency_cm-1": 189, "symmetry": "Eg", "allowed_in": "Raman", "gruneisen_parameter": 2.22, "slope_cm-1_per_GPa": 2.8, "kinetic_energy_and_motion": "Gd 55%, O 45%"}, {"frequency_cm-1": 227, "symmetry": "Ag", "allowed_in": "Raman", "gruneisen_parameter": 1.5, "slope_cm-1_per_GPa": 2.3, "kinetic_energy_and_motion": "O 84%, Gd 16%; turns IrO₆ groups"}, {"frequency_cm-1": 229, "symmetry": "Eg", "allowed_in": "Raman", "gruneisen_parameter": 1.63, "slope_cm-1_per_GPa": 2.5, "kinetic_energy_and_motion": "O 57%, Gd 43%"}, {"frequency_cm-1": 268, "symmetry": "Eu", "allowed_in": "infrared", "gruneisen_parameter": 1.59, "slope_cm-1_per_GPa": 2.9, "kinetic_energy_and_motion": "O 94%; bends IrO₆ groups"}, {"frequency_cm-1": 282, "symmetry": "Au", "allowed_in": "infrared", "gruneisen_parameter": 1.42, "slope_cm-1_per_GPa": 2.7, "kinetic_energy_and_motion": "O 90%; stretches Gd–O"}, {"frequency_cm-1": 322, "symmetry": "Eg", "allowed_in": "Raman", "gruneisen_parameter": 1.35, "slope_cm-1_per_GPa": 2.9, "kinetic_energy_and_motion": "O 96%; stretches Gd–O"}, {"frequency_cm-1": 327, "symmetry": "Eu", "allowed_in": "infrared", "gruneisen_parameter": 1.51, "slope_cm-1_per_GPa": 3.3, "kinetic_energy_and_motion": "O 90%; stretches Gd–O"}, {"frequency_cm-1": 329, "symmetry": "Au", "allowed_in": "infrared", "gruneisen_parameter": 1.17, "slope_cm-1_per_GPa": 2.6, "kinetic_energy_and_motion": "O 95%; stretches Gd–O"}, {"frequency_cm-1": 334, "symmetry": "Ag", "allowed_in": "Raman", "gruneisen_parameter": 1.27, "slope_cm-1_per_GPa": 2.8, "kinetic_energy_and_motion": "O 100%; stretches Gd–O"}, {"frequency_cm-1": 358, "symmetry": "Eu", "allowed_in": "infrared", "gruneisen_parameter": 1.28, "slope_cm-1_per_GPa": 3.1, "kinetic_energy_and_motion": "O 86%; stretches Gd–O"}, {"frequency_cm-1": 361, "symmetry": "Eg", "allowed_in": "Raman", "gruneisen_parameter": 1.52, "slope_cm-1_per_GPa": 3.7, "kinetic_energy_and_motion": "O 96%; stretches Gd–O"}, {"frequency_cm-1": 369, "symmetry": "Au", "allowed_in": "infrared", "gruneisen_parameter": 0.95, "slope_cm-1_per_GPa": 2.3, "kinetic_energy_and_motion": "O 96%; bends IrO₆ groups"}, {"frequency_cm-1": 371, "symmetry": "Ag", "allowed_in": "Raman", "gruneisen_parameter": 0.9, "slope_cm-1_per_GPa": 2.2, "kinetic_energy_and_motion": "O 100%; bends IrO₆ groups"}, {"frequency_cm-1": 392, "symmetry": "Au", "allowed_in": "infrared", "gruneisen_parameter": 1.63, "slope_cm-1_per_GPa": 4.3, "kinetic_energy_and_motion": "O 94%; stretches Gd–O"}, {"frequency_cm-1": 397, "symmetry": "Eg", "allowed_in": "Raman", "gruneisen_parameter": 0.81, "slope_cm-1_per_GPa": 2.1, "kinetic_energy_and_motion": "O 99%; bends IrO₆ groups"}, {"frequency_cm-1": 398, "symmetry": "Eu", "allowed_in": "infrared", "gruneisen_parameter": 1.09, "slope_cm-1_per_GPa": 2.9, "kinetic_energy_and_motion": "O 89%; stretches Gd–O"}, {"frequency_cm-1": 437, "symmetry": "Ag", "allowed_in": "Raman", "gruneisen_parameter": 1.61, "slope_cm-1_per_GPa": 4.7, "kinetic_energy_and_motion": "O 99%; stretches Gd–O"}, {"frequency_cm-1": 473, "symmetry": "Au", "allowed_in": "infrared", "gruneisen_parameter": 1.52, "slope_cm-1_per_GPa": 4.8, "kinetic_energy_and_motion": "O 98%; stretches Gd–O"}, {"frequency_cm-1": 505, "symmetry": "Ag", "allowed_in": "Raman", "gruneisen_parameter": 1.26, "slope_cm-1_per_GPa": 4.3, "kinetic_energy_and_motion": "O 99%; stretches Gd–O"}, {"frequency_cm-1": 527, "symmetry": "Eu", "allowed_in": "infrared", "gruneisen_parameter": 1.35, "slope_cm-1_per_GPa": 4.8, "kinetic_energy_and_motion": "O 96%; stretches Gd–O"}, {"frequency_cm-1": 541, "symmetry": "Eg", "allowed_in": "Raman", "gruneisen_parameter": 1.64, "slope_cm-1_per_GPa": 6.0, "kinetic_energy_and_motion": "O 100%; stretches Ir–O antisymmetrically"}, {"frequency_cm-1": 564, "symmetry": "Au", "allowed_in": "infrared", "gruneisen_parameter": 1.07, "slope_cm-1_per_GPa": 4.0, "kinetic_energy_and_motion": "O 95%"}, {"frequency_cm-1": 567, "symmetry": "Eu", "allowed_in": "infrared", "gruneisen_parameter": 1.16, "slope_cm-1_per_GPa": 4.4, "kinetic_energy_and_motion": "O 98%; stretches Gd–O"}, {"frequency_cm-1": 616, "symmetry": "Eg", "allowed_in": "Raman", "gruneisen_parameter": 1.15, "slope_cm-1_per_GPa": 4.8, "kinetic_energy_and_motion": "O 99%; stretches Gd–O"}, {"frequency_cm-1": 696, "symmetry": "Ag", "allowed_in": "Raman", "gruneisen_parameter": 0.98, "slope_cm-1_per_GPa": 4.6, "kinetic_energy_and_motion": "O 100%; stretches Ir–O symmetrically"}], "bulk_modulus_GPa": 149, "percent_change_of_axes_for_1_percent_of_volume": {"a": 0.32, "c": 0.36}}, "structure": {"cell": {"a": 9.893, "c": 9.455}, "sites": [["Gd", "18f", 0.0447, 0.2558, 0.6452], ["Ir", "3a", 0, 0, 0], ["O", "18f", 0.0345, 0.2247, 0.4019], ["O", "18f", 0.0418, 0.1839, 0.8904]], "relaxed_in": "r²SCAN", "starting_structure": "a guess, made by putting other elements into another crystal's structure, and relaxing or resizing it with learned potentials"}, "ground_state": {"method": "r²SCAN", "program": "dft", "energy_above_hull_meV_per_atom": 0, "magnetic_order": "antiferromagnetic"}, "notes_on_the_results": {"notes": ["A separate calculation of its harmonic spectrum, by frozen waves, found no imaginary mode at its own wavevectors.", "The remaining notes are on the crystal's structure and ground state.", "The ground state's band edges weren't searched for again with spin–orbit coupling, so its gap with that may be too wide.", "Without a U, the gap in r²SCAN of a compound with moments on an open d shell can be several times too narrow."]}, "run_times": {"this_property": ["r²SCAN relaxation in a fixed cell, 5 runs (38 atoms, 80 k-points, spin-polarised): from 23 s (1 step) to 58 s (5 steps) on 16 vCPUs (AMD EPYC), summing to 3.7 min.", "r²SCAN finite-difference Γ-point phonons with their ground state, 3 runs (38 atoms, 50 k-points, spin-polarised): 15 to 17 min each on 16 vCPUs (AMD EPYC), summing to 49 min.", "Together these used 14 vCPU-hours."]}}